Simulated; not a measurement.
{"formula": "CsNaPbCl6", "space_group": "P312", "property": "Bader charges", "method": {"name": "r²SCAN+rVV10, with Bader's analysis of the density", "program": "our DFT code", "known_error": "In our tests on over 100 crystals, our DFT code's and VASP's mean charges of an element differed by 0.01 e in the median, and by about 0.3 e at most, in perchlorates, where our DFT code's match a calculation with all the electrons."}, "notes": ["A Bader charge is not an oxidation state: in a salt it's usually smaller, and in an alloy it also counts how the atoms share the space.", "Our own script averages the atoms' charges, and gives any maximum of the density on a bond between two like atoms of a non-metal or metalloid to those atoms.", "The values leave out spin–orbit coupling.", "The remaining notes are on the crystal's structure and ground state.", "The gap of a halide in r²SCAN+rVV10 is typically 25 to 35% too narrow, by our tests."], "structure": {"cell": {"a": 6.918, "c": 7.555}, "sites": [["Cs", "1a", 0, 0, 0], ["Na", "1d", "1/3", "2/3", 0.5], ["Pb", "1f", "2/3", "1/3", 0.5], ["Cl", "6l", 0.3792, 0.0235, 0.6963]], "relaxed_in": "r²SCAN+rVV10", "starting_structure": "a calculated one from the Alexandria database"}, "values": {"mean_charges_e": {"Cs": 0.9, "Na": 0.88, "Pb": 1.78, "Cl": -0.59}, "mean_basin_volumes_Å3": {"Cs": 39.1, "Na": 9.0, "Pb": 16.4, "Cl": 35.1}}, "ground_state": {"method": "r²SCAN+rVV10", "program": "our DFT code", "energy_above_hull_meV_per_atom": 69, "magnetic_order": "none"}, "notes_on_the_results": {"notes": ["The basins leave out 12% of the cell, where the density is under 0.001 electrons per bohr³."]}, "run_times": {"this_property": ["Our DFT code, r²SCAN+rVV10 single point with Bader charges (9 atoms, 150 k-points): 42 s on 4 vCPUs (Intel Xeon)."]}}